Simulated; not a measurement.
{"formula": "Sc4MgPd2Ag", "space_group": "R-3m", "property": "relaxed structure and formation energy", "method": {"name": "r²SCAN", "program": "dft", "known_error": "On alloys and other crystals with few anions or none in our tests, it missed measured formation enthalpies by 0.05 eV per atom and volumes by 1.5% on average. Its competing phases and elements may have used any of our builds. Put on one zero, their energies agreed within 0.13 meV per atom in nine of ten, but about one magnetic run in fifty ended in another state."}, "notes": ["A learned potential took the relaxation's first steps, and DFT finished it. No distortion of lower symmetry was looked for, except any that an order of spins or orbitals brings, so the crystal may be unstable against one.", "The hull is built from a list of measured and predicted phases of these elements, in the same method. Most of those were relaxed by a learned potential and then loosely by DFT, which in a few left the potential's cell as it was.", "In our tests the cohesive energies of 22 transition metals missed by 0.4 eV per atom on average, and a compound carries its elements' errors in proportion.", "The states at the Fermi level are averaged over about 0.1 eV.", "A label such as Sc1 counts that element's sites, in the structure's order.", "The formation energy is relative to hcp Sc (ferromagnetic in r²SCAN, unlike the real metal; the moments lower that metal by about 40 meV per Sc atom), hcp Mg, fcc Pd (ferromagnetic in r²SCAN, unlike the real metal; the moments lower that metal by about 10 meV per Pd atom) and fcc Ag.", "Our list of phases has no other structure of this formula, so none was compared."], "structure": {"cell": {"a": 4.769, "c": 23.605}, "sites": [["Sc", "6c", 0, 0, 0.1281], ["Sc", "6c", 0, 0, 0.3792], ["Mg", "3a", 0, 0, 0], ["Pd", "6c", 0, 0, 0.258], ["Ag", "3b", 0, 0, 0.5]], "relaxed_in": "r²SCAN", "before_relaxation": {"source": "a calculated one from the Alexandria database", "space_group": "R-3m", "cell": {"a": 4.781, "c": 23.757}, "sites": [["Sc", "6c", 0, 0, 0.1273], ["Sc", "6c", 0, 0, 0.3787], ["Mg", "3a", 0, 0, 0], ["Pd", "6c", 0, 0, 0.2578], ["Ag", "3b", 0, 0, 0.5]]}}, "values": {"formation_energy_eV_per_atom": -0.503, "energy_above_hull_meV_per_atom": 52, "cohesive_energy_eV_per_atom": 4.11, "band_gap_eV": 0.0, "states_at_fermi_level_per_eV_per_atom": 0.69, "unenhanced_sommerfeld_coefficient_mJ_per_K2_per_mol_of_atoms": 1.62, "density_g_per_cm3": 5.62, "volume_Å3_per_atom": 19.37, "magnetic_order": "none", "dimensions_of_bonding": 3, "is_polar": false, "nearest_neighbours_Å": {"Sc–Pd": 2.84, "Sc–Ag": 2.85, "Sc–Mg": 2.96}, "neighbours": {"Sc1": "3 Ag at 2.90 Å, 4 Pd (3 at 3.02 and 1 at 3.07 Å), 1 Mg at 3.02 Å and 6 Sc (3 at 3.30 and 3 at 3.37 Å)", "Sc2": "4 Pd (3 at 2.84 and 1 at 2.86 Å), 1 Ag at 2.85 Å, 3 Mg at 2.96 Å and 6 Sc (3 at 3.37 and 3 at 3.50 Å)", "Mg": "8 Sc (6 at 2.96 and 2 at 3.02 Å) and 6 Pd at 3.28 Å", "Pd": "8 Sc at 2.84 to 3.07 Å and 3 Mg at 3.28 Å", "Ag": "8 Sc (2 at 2.85 and 6 at 2.90 Å) [cube]"}, "shortest_distances_of_other_pairs_Å": {"Pd–Ag": 3.5}, "lowest_mixture_of_other_formulas": [{"formula": "Sc2Pd", "space_group": "Fd-3m", "share_of_atoms": 0.5, "formation_energy_eV_per_atom": -0.662, "structure_is_from": "the Materials Project"}, {"formula": "ScMgAg2", "space_group": "Fm-3m", "share_of_atoms": 0.25, "formation_energy_eV_per_atom": -0.263, "structure_is_from": "the Materials Project"}, {"formula": "Sc2MgPd2", "space_group": "P4/mbm", "share_of_atoms": 0.174, "formation_energy_eV_per_atom": -0.738, "structure_is_from": "OQMD"}, {"formula": "Sc5Mg4Pd2", "space_group": "Pbam", "share_of_atoms": 0.076, "formation_energy_eV_per_atom": -0.387, "structure_is_by_analogy": true}], "energy_above_that_mixture_meV_per_atom": 52}, "notes_on_the_results": {"notes": ["No lower state came from starting with parallel or opposed spins."]}, "run_times": {"relaxation_and_ground_state": ["The learned potential PET-MAD, first guess at the structure, which DFT may not use (8 atoms): 9 s on 4 vCPUs (Intel Xeon).", "r²SCAN single point, 11 runs: from 10 s (8 atoms, 64 k-points, spin-polarised) to 32 s (16 atoms, 121 k-points, spin-polarised, light settings) on 4 vCPUs (Intel Xeon), summing to 3.7 min.", "r²SCAN relaxation (8 atoms, 256 k-points, 4 steps): 19 s on 4 vCPUs (Intel Xeon).", "r²SCAN single point with band energies (8 atoms, 256 k-points, bands at 154 k-points): 18 s on 4 vCPUs (Intel Xeon).", "Together these used 18 vCPU-minutes."]}}